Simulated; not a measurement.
{"formula": "CoV5O12", "space_group": "P1", "property": "infrared spectrum", "method": {"name": "r²SCAN+U (U = 2.3 eV on Co and 1 eV on V), from the harmonic vibrations at Γ and the Born charges, with those charges from Berry phases, and with the electronic permittivity in HSE06", "program": "dft", "known_error": "In our tests of r²SCAN on 200 measured infrared and Raman lines of 41 crystals, half of the frequencies were within 1.6% and nine in ten within 7%, soft ones worst, but no intensity was compared with a measurement; none of those tests was on a magnet."}, "notes": ["In our tests HSE06's electronic permittivity was 5% below the measured one in MnO, and 7 to 25% below PBEsol+U's in four oxides.", "By symmetry, the optical modes are 51A, seen in both Raman and infrared spectra.", "Only a few kinds of bond are examined in naming a mode's motion, so it may also stretch others.", "The lines are at their harmonic, transverse frequencies. Stability away from Γ wasn't calculated. Intensities are areas, averaged over directions and for a mole of the formula as it's written. A relative one has the largest as 100. Only the main shares of the kinetic energy are given.", "The remaining notes are on the crystal's structure and ground state.", "In our tests on oxides, the gap in r²SCAN with a U missed measured ones by 0.5 eV on average, and was about as often too wide as too narrow.", "r²SCAN+U can choose the wrong magnetic order, or give one to a crystal that really has none.", "With a U, an order of the d orbitals can distort a crystal far more than it really does."], "structure": {"cell": {"a": 5.761, "b": 6.696, "c": 6.713, "alpha": 83.94, "beta": 74.88, "gamma": 74.65}, "sites": [["Co", "1a", 0, 0, 0], ["V", "1a", 0.0046, 0.8864, 0.5236], ["V", "1a", 0.4861, 0.2945, 0.301], ["V", "1a", 0.4972, 0.1735, 0.8275], ["V", "1a", 0.5096, 0.7012, 0.7016], ["V", "1a", 0.9885, 0.4756, 0.1194], ["O", "1a", 0.0149, 0.0087, 0.2964], ["O", "1a", 0.1165, 0.2787, 0.9525], ["O", "1a", 0.187, 0.4415, 0.2877], ["O", "1a", 0.3048, 0.7456, 0.5363], ["O", "1a", 0.3932, 0.8936, 0.875], ["O", "1a", 0.4733, 0.182, 0.5352], ["O", "1a", 0.5223, 0.4655, 0.8118], ["O", "1a", 0.6001, 0.1234, 0.1072], ["O", "1a", 0.6888, 0.4606, 0.2585], ["O", "1a", 0.8085, 0.7161, 0.5571], ["O", "1a", 0.8801, 0.0504, 0.7229], ["O", "1a", 0.9741, 0.7047, 0.0002]], "relaxed_in": "r²SCAN+U (U = 2.3 eV on Co and 1 eV on V)", "starting_structure": "a calculated one from the Alexandria database"}, "values": {"infrared_active_lines": 51, "strongest_line_cm-1": 669, "its_intensity_km_per_mol": 9315, "total_intensity_km_per_mol": 19947, "highest_polar_longitudinal_frequency_cm-1": 963, "lines": [{"frequency_cm-1": 76, "symmetry": "A", "relative_intensity": 0, "raman_active": true, "kinetic_energy": "O 58%, V 39%"}, {"frequency_cm-1": 82, "symmetry": "A", "relative_intensity": 0, "raman_active": true, "kinetic_energy": "O 82%"}, {"frequency_cm-1": 90, "symmetry": "A", "relative_intensity": 0, "raman_active": true, "kinetic_energy": "O 54%, V 44%"}, {"frequency_cm-1": 124, "symmetry": "A", "relative_intensity": 1, "raman_active": true, "kinetic_energy": "O 40%, Co 38%, V 23%"}, {"frequency_cm-1": 128, "symmetry": "A", "relative_intensity": 0, "raman_active": true, "kinetic_energy": "O 77%, V 23%"}, {"frequency_cm-1": 142, "symmetry": "A", "relative_intensity": 0, "raman_active": true, "kinetic_energy": "V 48%, O 47%"}, {"frequency_cm-1": 144, "symmetry": "A", "relative_intensity": 0, "raman_active": true, "kinetic_energy": "V 41%, O 30%, Co 29%"}, {"frequency_cm-1": 158, "symmetry": "A", "relative_intensity": 1, "raman_active": true, "kinetic_energy": "Co 53%, O 28%, V 20%"}, {"frequency_cm-1": 168, "symmetry": "A", "relative_intensity": 0, "raman_active": true, "kinetic_energy": "O 52%, V 32%, Co 16%"}, {"frequency_cm-1": 171, "symmetry": "A", "relative_intensity": 0, "raman_active": true, "kinetic_energy": "O 48%, V 33%, Co 18%"}, {"frequency_cm-1": 184, "symmetry": "A", "relative_intensity": 0, "raman_active": true, "kinetic_energy": "O 70%, V 29%"}, {"frequency_cm-1": 198, "symmetry": "A", "relative_intensity": 0, "raman_active": true, "kinetic_energy": "O 67%, V 32%"}, {"frequency_cm-1": 199, "symmetry": "A", "relative_intensity": 0, "raman_active": true, "kinetic_energy": "O 54%, V 41%"}, {"frequency_cm-1": 212, "symmetry": "A", "relative_intensity": 0, "raman_active": true, "kinetic_energy": "O 62%, V 37%"}, {"frequency_cm-1": 220, "symmetry": "A", "relative_intensity": 0, "raman_active": true, "kinetic_energy": "O 77%, V 19%"}, {"frequency_cm-1": 232, "symmetry": "A", "relative_intensity": 0, "raman_active": true, "kinetic_energy": "O 68%, V 29%"}, {"frequency_cm-1": 237, "symmetry": "A", "relative_intensity": 0, "raman_active": true, "kinetic_energy": "O 70%, V 28%"}, {"frequency_cm-1": 245, "symmetry": "A", "relative_intensity": 1, "raman_active": true, "kinetic_energy": "O 79%"}, {"frequency_cm-1": 267, "symmetry": "A", "relative_intensity": 1, "raman_active": true, "kinetic_energy": "O 88%"}, {"frequency_cm-1": 277, "symmetry": "A", "relative_intensity": 0, "raman_active": true, "kinetic_energy": "O 65%, V 20%, Co 16%"}, {"frequency_cm-1": 283, "symmetry": "A", "relative_intensity": 1, "raman_active": true, "kinetic_energy": "O 70%, V 20%"}, {"frequency_cm-1": 285, "symmetry": "A", "relative_intensity": 1, "raman_active": true, "kinetic_energy": "O 85%"}, {"frequency_cm-1": 294, "symmetry": "A", "relative_intensity": 0, "raman_active": true, "kinetic_energy": "O 87%"}, {"frequency_cm-1": 298, "symmetry": "A", "relative_intensity": 5, "raman_active": true, "kinetic_energy": "O 59%, V 40%"}, {"frequency_cm-1": 316, "symmetry": "A", "relative_intensity": 2, "raman_active": true, "kinetic_energy": "O 51%, Co 28%, V 21%"}, {"frequency_cm-1": 324, "symmetry": "A", "relative_intensity": 0, "raman_active": true, "kinetic_energy": "V 54%, O 46%"}, {"frequency_cm-1": 327, "symmetry": "A", "relative_intensity": 0, "raman_active": true, "kinetic_energy": "O 60%, V 39%"}, {"frequency_cm-1": 333, "symmetry": "A", "relative_intensity": 2, "raman_active": true, "kinetic_energy": "O 80%, V 18%"}, {"frequency_cm-1": 334, "symmetry": "A", "relative_intensity": 0, "raman_active": true, "kinetic_energy": "O 82%, V 17%"}, {"frequency_cm-1": 349, "symmetry": "A", "relative_intensity": 0, "raman_active": true, "kinetic_energy": "O 77%, V 22%"}, {"frequency_cm-1": 356, "symmetry": "A", "relative_intensity": 0, "raman_active": true, "kinetic_energy": "O 78%, V 21%"}, {"frequency_cm-1": 377, "symmetry": "A", "relative_intensity": 0, "raman_active": true, "kinetic_energy": "O 91%"}, {"frequency_cm-1": 383, "symmetry": "A", "relative_intensity": 2, "raman_active": true, "kinetic_energy": "O 92%"}, {"frequency_cm-1": 393, "symmetry": "A", "relative_intensity": 0, "raman_active": true, "kinetic_energy": "O 90%"}, {"frequency_cm-1": 408, "symmetry": "A", "relative_intensity": 3, "raman_active": true, "kinetic_energy": "O 89%"}, {"frequency_cm-1": 485, "symmetry": "A", "relative_intensity": 0, "raman_active": true, "kinetic_energy": "O 71%, V 29%"}, {"frequency_cm-1": 539, "symmetry": "A", "relative_intensity": 0, "raman_active": true, "kinetic_energy": "O 73%, V 27%"}, {"frequency_cm-1": 595, "symmetry": "A", "relative_intensity": 1, "raman_active": true, "kinetic_energy": "V 68%, O 32%"}, {"frequency_cm-1": 599, "symmetry": "A", "relative_intensity": 0, "raman_active": true, "kinetic_energy": "V 64%, O 36%", "motion": "stretches V–O"}, {"frequency_cm-1": 669, "symmetry": "A", "relative_intensity": 100, "raman_active": true, "kinetic_energy": "O 80%, V 20%", "motion": "stretches V–O"}, {"frequency_cm-1": 676, "symmetry": "A", "relative_intensity": 1, "raman_active": true, "kinetic_energy": "O 81%, V 19%", "motion": "stretches V–O"}, {"frequency_cm-1": 736, "symmetry": "A", "relative_intensity": 36, "raman_active": true, "kinetic_energy": "O 72%, V 28%", "motion": "stretches V–O"}, {"frequency_cm-1": 756, "symmetry": "A", "relative_intensity": 4, "raman_active": true, "kinetic_energy": "O 72%, V 28%", "motion": "stretches V–O"}, {"frequency_cm-1": 786, "symmetry": "A", "relative_intensity": 0, "raman_active": true, "kinetic_energy": "O 72%, V 28%", "motion": "stretches V–O"}, {"frequency_cm-1": 818, "symmetry": "A", "relative_intensity": 0, "raman_active": true, "kinetic_energy": "O 73%, V 26%", "motion": "stretches V–O"}, {"frequency_cm-1": 840, "symmetry": "A", "relative_intensity": 4, "raman_active": true, "kinetic_energy": "O 85%, V 15%", "motion": "stretches V–O"}, {"frequency_cm-1": 850, "symmetry": "A", "relative_intensity": 20, "raman_active": true, "kinetic_energy": "O 86%", "motion": "stretches V–O"}, {"frequency_cm-1": 853, "symmetry": "A", "relative_intensity": 0, "raman_active": true, "kinetic_energy": "O 76%, V 24%", "motion": "stretches V–O"}, {"frequency_cm-1": 867, "symmetry": "A", "relative_intensity": 1, "raman_active": true, "kinetic_energy": "O 71%, V 29%", "motion": "stretches V–O"}, {"frequency_cm-1": 932, "symmetry": "A", "relative_intensity": 10, "raman_active": true, "kinetic_energy": "O 78%, V 22%", "motion": "stretches V–O"}, {"frequency_cm-1": 937, "symmetry": "A", "relative_intensity": 9, "raman_active": true, "kinetic_energy": "O 78%, V 22%", "motion": "stretches V–O"}]}, "ground_state": {"method": "r²SCAN+U", "program": "dft", "energy_above_hull_meV_per_atom": 43, "magnetic_order": "ferromagnetic"}, "notes_on_the_results": {"notes": ["The Born charges, as means over directions and each element's atoms, are 2.75 for Co, 3.59 for V and −1.73 for O. A line's dipole needn't follow from the mean Born charges, since their principal values run from 2.15 to 3.27 for Co, from −0.89 to 6.04 for V and from −6.25 to 1.51 for O.", "The remaining notes are on the crystal's structure and ground state.", "The crystal's structure is within 0.1 Å of space group C2.", "The crystal's relaxation began in space group C2 with 18 atoms in the primitive cell, and didn't keep that symmetry."]}, "run_times": {"this_property": ["r²SCAN+U finite-difference Γ-point phonons with their ground state (18 atoms, 175 k-points, spin-polarised): 32 min on 16 vCPUs (AMD EPYC).", "r²SCAN+U single point with Berry-phase polarisation, 109 runs (18 atoms, 252 k-points, spin-polarised): 39 s to 5.3 min each on 16 vCPUs, summing to 2.0 h.", "HSE06 single point (18 atoms, 36 k-points, spin-polarised): 15 min on 16 vCPUs (AMD EPYC).", "HSE06 DFPT permittivity and Born charges with their ground state (18 atoms, 36 k-points, further k-points of its own for the field's response, spin-polarised): 7.5 min on 32 vCPUs (AMD EPYC).", "Together these used 48 vCPU-hours."]}}